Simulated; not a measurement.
{"formula": "RuAgP", "space_group": "P4/nmm", "property": "Bader charges", "method": {"name": "r²SCAN, with Bader's analysis of the density", "program": "our DFT code", "known_error": "In our tests on over 100 crystals, our DFT code's and VASP's mean charges of an element differed by 0.01 e in the median, and by about 0.3 e at most, in perchlorates, where our DFT code's match a calculation with all the electrons."}, "notes": ["A Bader charge is not an oxidation state: in a salt it's usually smaller, and in an alloy it also counts how the atoms share the space.", "Our own script averages the atoms' charges, and gives any maximum of the density on a bond between two like atoms of a non-metal or metalloid to those atoms.", "Electrons between the atoms, as in an electride, count as an atom's unless the density has a maximum there."], "structure": {"origin_choice": 2, "cell": {"a": 3.989, "c": 5.909}, "sites": [["Ru", "2a", 0.75, 0.25, 0], ["Ag", "2c", 0.25, 0.25, 0.3804], ["P", "2c", 0.25, 0.25, 0.7968]], "relaxed_in": "r²SCAN", "starting_structure": "a calculated one from the Alexandria database"}, "values": {"mean_charges_e": {"Ru": -0.01, "Ag": 0.25, "P": -0.24}, "mean_basin_volumes_Å3": {"Ru": 14.7, "Ag": 17.7, "P": 14.6}}, "ground_state": {"method": "r²SCAN", "program": "our DFT code", "energy_above_hull_meV_per_atom": 64, "magnetic_order": "none"}, "run_times": {"this_property": ["Our DFT code, r²SCAN single point with Bader charges (6 atoms, 972 k-points): 17 s on 4 vCPUs (AMD EPYC)."]}}